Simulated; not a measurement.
{"formula": "TiTa2S6", "space_group": "C2/m", "property": "Bader charges", "method": {"name": "r²SCAN+rVV10, with Bader's analysis of the density", "program": "our DFT code", "known_error": "In our tests on over 100 crystals, our DFT code's and VASP's mean charges of an element differed by 0.01 e in the median, and by about 0.3 e at most, in perchlorates, where our DFT code's match a calculation with all the electrons."}, "notes": ["A Bader charge is not an oxidation state: in a salt it's usually smaller, and in an alloy it also counts how the atoms share the space.", "Our own script averages the atoms' charges, and gives any maximum of the density on a bond between two like atoms of a non-metal or metalloid to those atoms.", "Electrons between the atoms, as in an electride, count as an atom's unless the density has a maximum there.", "The values leave out spin–orbit coupling."], "values": {"mean_charges_e": {"Ti": 1.77, "Ta": 2.03, "S": -0.97}, "mean_basin_volumes_Å3": {"Ti": 8.8, "Ta": 12.0, "S": 24.3}}, "structure": {"cell": {"a": 15.539, "b": 3.375, "c": 7.171, "beta": 108.05}, "sites": [["Ti", "2a", 0, 0, 0], ["Ta", "4i", 0.3362, 0, 0.6692], ["S", "4i", 0.1647, 0, 0.0831], ["S", "4i", 0.168, 0, 0.5848], ["S", "4i", 0.4995, 0, 0.7548]], "relaxed_in": "r²SCAN+rVV10", "starting_structure": "a calculated one from the Alexandria database"}, "ground_state": {"method": "r²SCAN+rVV10", "program": "our DFT code", "energy_above_hull_meV_per_atom": 15, "magnetic_order": "none"}, "run_times": {"this_property": ["Our DFT code, r²SCAN+rVV10 single point with Bader charges (9 atoms, 525 k-points): 13 s on 16 vCPUs (AMD EPYC)."]}}